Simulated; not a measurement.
{"formula": "Cr5Ge3", "space_group": "I4/mcm", "property": "relaxed structure and ground state", "method": {"name": "LDA", "program": "dft", "in_general": "The crystal is relaxed with density functional theory in a plane-wave PAW code, using LDA, the local density approximation, with spin. DFT starts from a learned potential's guess (PET-MAD or PET-OMat) where that lies near the starting structure, and from the starting structure too where the guess goes far. A few collinear magnetic orders are tried wherever a moment survives, and the relaxation keeps the starting symmetry unless such an order lowers it. All this is at 0 K, for perfectly ordered crystals, without zero-point energy, spin–orbit coupling, a Hubbard U or long-range dispersion forces.", "caveats": ["Its PAW files were made for PBE, and in tests two programs' LDA formation energies typically differed by 0.01 eV per atom, and by 0.02 in oxides."]}, "structure": {"cell": {"a": 9.121, "c": 4.6}, "sites": [["Cr", "4b", 0, 0.5, 0.25], ["Cr", "16k", 0.0785, 0.2352, 0], ["Ge", "4a", 0, 0, 0.25], ["Ge", "8h", 0.1666, 0.6666, 0]], "relaxed_in": "LDA", "starting_structure": "a calculated one from the Materials Project", "before_relaxation": {"space_group": "I4/mcm", "cell": {"a": 9.321, "c": 4.717}, "sites": [["Cr", "4b", 0, 0.5, 0.25], ["Cr", "16k", 0.0782, 0.2351, 0], ["Ge", "4a", 0, 0, 0.25], ["Ge", "8h", 0.1666, 0.6666, 0]]}}, "values": {"volume_Å3_per_atom": 11.96, "density_g_per_cm3": 8.3, "formation_energy_eV_per_atom": -0.044, "band_gap_eV": 0.0, "magnetic_order": "none"}, "notes_on_the_results": {"notes": ["Relaxed Cr₅Ge₃: space group I4/mcm, 16 atoms in the primitive cell, 11.96 Å³ per atom, 8.30 g/cm³", "Neighbours: Cr1 has 10 Cr (2 at 2.30 and 8 at 2.77 Å) and 4 Ge at 2.44 Å. Cr2 has 7 Cr (1 at 2.40 and 6 at 2.71 to 3.06 Å) and 6 Ge (2 at 2.41, 2 at 2.54 and 2 at 2.60 Å). Ge1 has 2 Ge at 2.30 Å (180° apart) and 8 Cr at 2.54 Å. Ge2 has 10 Cr (4 at 2.41, 2 at 2.44 and 4 at 2.60 Å).", "Formation energy: −0.044 eV per atom, from bcc Cr (space group Im-3m) and Ge (space group Fd-3m).", "Magnetism: no moments. No lower state came from starting with parallel or opposed spins.", "Band gap (LDA): none, so it is a metal. The density of states at the Fermi level, averaged over about 0.1 eV, is 0.85 per eV per atom."]}, "run_times": {"this_calculation": ["LDA single point, 27 runs: from 8 s (16 atoms, 160 k-points, light settings) to 97 s (16 atoms, 160 k-points, spin-polarised, light settings) on 4 vCPUs, summing to 16 min.", "LDA relaxation (16 atoms, 180 k-points, 7 steps): 38 s on 4 vCPUs (Intel Xeon).", "LDA relaxation, 2 runs (16 atoms, 160 k-points, spin-polarised): 15 s (7 steps) and 25 s (8 steps) on 16 vCPUs (AMD EPYC).", "LDA single point with band energies (16 atoms, 320 k-points, bands at 140 k-points): 14 s on 16 vCPUs (Intel Xeon).", "Together these used 79 vCPU-minutes."]}}